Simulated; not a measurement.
{"formula": "Ba2Pt6GeAs", "space_group": "R-3m", "property": "Bader charges", "method": {"name": "r²SCAN, with Bader's analysis of the density", "program": "our DFT code", "known_error": "In our tests on over 100 crystals, our DFT code's and VASP's mean charges of an element differed by 0.01 e in the median, and by about 0.3 e at most, in perchlorates, where our DFT code's match a calculation with all the electrons."}, "notes": ["A Bader charge is not an oxidation state: in a salt it's usually smaller, and in an alloy it also counts how the atoms share the space.", "Our own script averages the atoms' charges, and gives any maximum of the density on a bond between two like atoms of a non-metal or metalloid to those atoms.", "Electrons between the atoms, as in an electride, count as an atom's unless the density has a maximum there.", "The values leave out spin–orbit coupling."], "structure": {"cell": {"a": 6.713, "c": 16.71}, "sites": [["Ba", "6c", 0, 0, 0.2893], ["Pt", "18h", 0.1356, 0.8644, 0.1161], ["Ge", "3a", 0, 0, 0], ["As", "3b", 0, 0, 0.5]], "relaxed_in": "r²SCAN", "starting_structure": "a calculated one from the Alexandria database"}, "values": {"mean_charges_e": {"Ba": 1.38, "Pt": -0.58, "Ge": 0.61, "As": 0.12}, "mean_basin_volumes_Å3": {"Ba": 25.4, "Pt": 22.8, "Ge": 14.4, "As": 15.2}}, "ground_state": {"method": "r²SCAN", "program": "our DFT code", "energy_above_hull_meV_per_atom": 38, "magnetic_order": "none"}, "run_times": {"this_property": ["Our DFT code, r²SCAN single point with Bader charges (10 atoms, 432 k-points): 35 s on 4 vCPUs (AMD EPYC)."]}}